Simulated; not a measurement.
{"formula": "CaSc5In6", "space_group": "Immm", "property": "relaxed structure and formation energy", "method": {"name": "r²SCAN", "program": "dft", "known_error": "On alloys and other crystals with few anions or none in our tests, it missed measured formation enthalpies by 0.05 eV per atom and volumes by 1.5% on average. Its competing phases and elements may have used any of our builds. Put on one zero, their energies agreed within 0.13 meV per atom in nine of ten, but about one magnetic run in fifty ended in another state."}, "notes": ["A learned potential took the relaxation's first steps, and DFT finished it. No distortion of lower symmetry was looked for, except any that an order of spins or orbitals brings, so the crystal may be unstable against one.", "The hull is built from a list of measured and predicted phases of these elements, in the same method. Most of those were relaxed by a learned potential and then loosely by DFT, which in a few left the potential's cell as it was.", "In our tests the cohesive energies of 22 transition metals missed by 0.4 eV per atom on average, and a compound carries its elements' errors in proportion.", "The states at the Fermi level are averaged over about 0.1 eV.", "A label such as Sc1 counts that element's sites, in the structure's order.", "The formation energy is relative to fcc Ca, hcp Sc (ferromagnetic in r²SCAN, unlike the real metal; the moments lower that metal by about 40 meV per Sc atom) and tetragonal In.", "Our list of phases has no other structure of this formula, so none was compared."], "values": {"formation_energy_eV_per_atom": -0.499, "energy_above_hull_meV_per_atom": 62, "cohesive_energy_eV_per_atom": 3.55, "band_gap_eV": 0.0, "states_at_fermi_level_per_eV_per_atom": 0.53, "unenhanced_sommerfeld_coefficient_mJ_per_K2_per_mol_of_atoms": 1.25, "density_g_per_cm3": 5.71, "volume_Å3_per_atom": 23.13, "magnetic_order": "none", "dimensions_of_bonding": 3, "is_polar": false, "nearest_neighbours_Å": {"Sc–In": 3.05, "Ca–In": 3.17}, "neighbours": {"Ca": "8 In (4 at 3.17 and 4 at 3.19 Å) and 6 Sc (4 at 3.53 and 2 at 3.60 Å)", "Sc1": "8 In (4 at 3.05 and 4 at 3.13 Å), 2 Ca at 3.60 Å and 4 Sc at 3.60 Å", "Sc2": "8 In (4 at 3.07 and 4 at 3.08 Å) and 6 Sc (4 at 3.60 and 2 at 3.62 Å)", "Sc3": "8 In (2 at 3.09, 2 at 3.11 and 4 at 3.14 Å), 2 Ca at 3.53 Å and 4 Sc (2 at 3.60 and 2 at 3.62 Å)", "In1": "6 Sc (2 at 3.05, 2 at 3.07 and 2 at 3.11 Å), 2 Ca at 3.17 Å and 5 In (1 at 3.39 and 4 at 3.63 Å)", "In2": "7 Sc at 3.07 to 3.14 Å, 1 Ca at 3.19 Å and 6 In at 3.49 to 3.70 Å"}, "lowest_mixture_of_other_formulas": [{"formula": "ScIn", "space_group": "P4/mmm", "share_of_atoms": 0.833, "formation_energy_eV_per_atom": -0.556, "structure_is_from": "the Materials Project"}, {"formula": "CaIn", "space_group": "I4/mmm", "share_of_atoms": 0.167, "formation_energy_eV_per_atom": -0.586, "structure_is_from": "the Materials Project"}], "energy_above_that_mixture_meV_per_atom": 62}, "structure": {"cell": {"a": 5.075, "b": 7.191, "c": 15.211}, "sites": [["Ca", "2a", 0, 0, 0], ["Sc", "2d", 0.5, 0, 0.5], ["Sc", "4i", 0, 0, 0.3319], ["Sc", "4j", 0.5, 0, 0.1618], ["In", "4h", 0, 0.2356, 0.5], ["In", "8l", 0, 0.2574, 0.1709]], "relaxed_in": "r²SCAN", "before_relaxation": {"source": "a calculated one from the Alexandria database", "space_group": "Immm", "cell": {"a": 5.123, "b": 7.133, "c": 15.365}, "sites": [["Ca", "2a", 0, 0, 0], ["Sc", "2d", 0.5, 0, 0.5], ["Sc", "4i", 0, 0, 0.3321], ["Sc", "4j", 0.5, 0, 0.1624], ["In", "4h", 0, 0.2366, 0.5], ["In", "8l", 0, 0.2567, 0.1706]]}}, "notes_on_the_results": {"notes": ["No lower state came from starting with parallel or opposed spins."]}, "run_times": {"relaxation_and_ground_state": ["The learned potential PET-MAD, first guess at the structure, which DFT may not use (12 atoms): 13 s on 4 vCPUs (AMD EPYC).", "r²SCAN single point, 10 runs (12 atoms): from 15 s (135 k-points, light settings) to 69 s (135 k-points, spin-polarised, light settings) on 4 vCPUs (AMD EPYC), summing to 6.0 min.", "r²SCAN single point (12 atoms, 320 k-points): 10 s on 16 vCPUs (AMD EPYC).", "r²SCAN relaxation, 2 runs (12 atoms): 11 s (144 k-points, 4 steps) and 18 s (320 k-points, 5 steps) on 16 vCPUs (AMD EPYC).", "r²SCAN single point with band energies (12 atoms, 160 k-points, bands at 162 k-points): 18 s on 16 vCPUs (AMD EPYC).", "Together these used 40 vCPU-minutes."]}}